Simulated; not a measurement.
{"formula": "Ta4VMo5", "space_group": "P4/mmm", "property": "electric field gradients and quadrupole couplings", "method": {"name": "r²SCAN", "program": "dft", "known_error": "In our tests on 74 crystals, 83 quadrupole couplings of various elements lay typically 10% from the measured ones, and within 25% four times in five, though small ones can be far off."}, "notes": ["The gradients are for atoms at rest. Vzz is the tensor's principal value of largest size. A coupling is the size of eQVzz/h, for the isotope's tabulated quadrupole moment Q (Stone, IAEA, INDC(NDS)-0833, 2021). A site's number counts its element's sites in the structure's order.", "Spin–orbit coupling is left out, which can move the gradients at and beside Ta. In our tests it moved some heavy elements' by next to nothing, and Bi's in Bi₂Se₃ by over half."], "values": {"sites": {"Ta1": {"Vzz_1e21_V_per_m2": 0.55, "asymmetry": 0.0, "isotope": "181Ta", "quadrupole_coupling_size_MHz": 41.8, "highest_NQR_line_MHz": 8.97}, "Ta2": {"Vzz_1e21_V_per_m2": 0.76, "asymmetry": 0.0, "isotope": "181Ta", "quadrupole_coupling_size_MHz": 58.0, "highest_NQR_line_MHz": 12.4}, "V": {"Vzz_1e21_V_per_m2": -0.78, "asymmetry": 0.0, "Vzz_axis": "along c", "isotope": "51V", "quadrupole_coupling_size_MHz": 0.986, "highest_NQR_line_MHz": 0.211}, "Mo1": {"Vzz_1e21_V_per_m2": 0.74, "asymmetry": 0.0, "isotope": "95Mo", "quadrupole_coupling_size_MHz": 0.394, "highest_NQR_line_MHz": 0.118}, "Mo2": {"Vzz_1e21_V_per_m2": -0.71, "asymmetry": 0.0, "isotope": "95Mo", "quadrupole_coupling_size_MHz": 0.378, "highest_NQR_line_MHz": 0.113}, "Mo3": {"Vzz_1e21_V_per_m2": 0.9, "asymmetry": 0.0, "isotope": "95Mo", "quadrupole_coupling_size_MHz": 0.479, "highest_NQR_line_MHz": 0.144}}}, "structure": {"cell": {"a": 3.189, "c": 15.921}, "sites": [["Ta", "2g", 0, 0, 0.1956], ["Ta", "2g", 0, 0, 0.3984], ["V", "1a", 0, 0, 0], ["Mo", "1d", 0.5, 0.5, 0.5], ["Mo", "2h", 0.5, 0.5, 0.0936], ["Mo", "2h", 0.5, 0.5, 0.2966]], "relaxed_in": "r²SCAN", "starting_structure": "a calculated one from the Alexandria database"}, "ground_state": {"method": "r²SCAN", "program": "dft", "energy_above_hull_meV_per_atom": 31, "magnetic_order": "none"}, "notes_on_the_results": {"notes": ["By Löwdin's projections, V's d orbitals hold 3.86 electrons, and dxy + dx²−y² − (dxz + dyz)/2 − dz² is −0.03, with z along the axis of Vzz. These counts move charge from anions to cations, so they compare only between sites with like neighbours, and to about 0.03 electron. A positive imbalance makes Vzz more positive, but uneven p orbitals, which aren't counted, often outweigh it.", "At Ta1, Ta2, Mo1, Mo2 and Mo3, a coarser mesh of k-points may change the gradient by up to a quarter, or by 0.04 × 10²¹ V/m² where it is small."]}, "run_times": {"this_property": ["r²SCAN single point with electric field gradients (10 atoms, 2,592 k-points): 17 s on 16 vCPUs (AMD EPYC).", "r²SCAN single point with electric field gradients (10 atoms, 1,176 k-points): 29 s on 4 vCPUs (AMD EPYC).", "r²SCAN single point (10 atoms, 512 k-points): 24 s on 4 vCPUs (AMD EPYC).", "Together these used 8.1 vCPU-minutes."]}}